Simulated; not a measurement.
{"formula": "Y2PdGe6", "space_group": "Amm2", "property": "relaxed structure and formation energy", "method": {"name": "r²SCAN", "program": "dft", "known_error": "On alloys and other crystals with few anions or none in our tests, it missed measured formation enthalpies by 0.05 eV per atom and volumes by 1.5% on average. Its competing phases and elements may have used any of our builds. Put on one zero, their energies agreed within 0.13 meV per atom in nine of ten, but about one magnetic run in fifty ended in another state."}, "notes": ["A learned potential took the relaxation's first steps, and DFT finished it. No distortion of lower symmetry was looked for, except any that an order of spins or orbitals brings, so the crystal may be unstable against one.", "The hull is built from a list of measured and predicted phases of these elements, in the same method. Most of those were relaxed by a learned potential and then loosely by DFT, which in a few left the potential's cell as it was.", "In our tests the cohesive energies of 22 transition metals missed by 0.4 eV per atom on average, and a compound carries its elements' errors in proportion.", "The states at the Fermi level are averaged over about 0.1 eV.", "A label such as Y1 counts that element's sites, in the structure's order.", "The formation energy is relative to hcp Y (ferromagnetic in r²SCAN, unlike the real metal; the moments lower that metal by about 40 meV per Y atom), fcc Pd (ferromagnetic in r²SCAN, unlike the real metal; the moments lower that metal by about 10 meV per Pd atom) and diamond Ge.", "The relaxed crystal is itself among the listed phases, one from the Materials Project."], "values": {"formation_energy_eV_per_atom": -0.526, "energy_above_hull_meV_per_atom": 85, "cohesive_energy_eV_per_atom": 4.48, "band_gap_eV": 0.0, "states_at_fermi_level_per_eV_per_atom": 0.23, "unenhanced_sommerfeld_coefficient_mJ_per_K2_per_mol_of_atoms": 0.55, "density_g_per_cm3": 6.64, "volume_Å3_per_atom": 20.01, "magnetic_order": "none", "dimensions_of_bonding": 3, "is_polar": true, "nearest_neighbours_Å": {"Pd–Ge": 2.41, "Ge–Ge": 2.47, "Y–Ge": 3.0}, "neighbours": {"Y1": "10 Ge at 3.09 to 3.38 Å and 4 Pd at 3.13 Å", "Y2": "10 Ge (2 at 3.00, 6 at 3.01 and 2 at 3.18 Å)", "Pd": "5 Ge (1 at 2.41, 2 at 2.47 and 2 at 2.48 Å) and 4 Y at 3.13 Å", "Ge1 and Ge3": "5 Ge (1 at 2.47 and 4 at 2.87 Å), 2 Pd at 2.47 to 2.48 Å and 2 Y at 3.34 to 3.38 Å", "Ge2 and Ge4": "5 Ge (1 at 2.47 and 4 at 2.87 Å) and 2 Y at 3.00 to 3.01 Å", "Ge5": "1 Pd at 2.41 Å, 2 Ge at 2.52 Å and 6 Y (4 at 3.09 and 2 at 3.18 Å)", "Ge6": "2 Ge at 2.52 Å (106° apart) and 6 Y (4 at 3.01 and 2 at 3.37 Å)"}, "lowest_mixture_of_other_formulas": [{"formula": "Y5Pd4Ge6", "space_group": "Immm", "share_of_atoms": 0.417, "formation_energy_eV_per_atom": -1.002, "structure_is_by_analogy": true}, {"formula": "Ge", "share_of_atoms": 0.361}, {"formula": "Y3Ge5", "space_group": "Fdd2", "share_of_atoms": 0.222, "formation_energy_eV_per_atom": -0.774, "structure_is_from": "the Materials Project"}], "energy_above_that_mixture_meV_per_atom": 64}, "structure": {"cell": {"a": 4.091, "b": 4.019, "c": 21.913}, "sites": [["Y", "2a", 0, 0, 0], ["Y", "2a", 0, 0, 0.3364], ["Pd", "2b", 0.5, 0, 0.5577], ["Ge", "2a", 0, 0, 0.6218], ["Ge", "2a", 0, 0, 0.7343], ["Ge", "2b", 0.5, 0, 0.123], ["Ge", "2b", 0.5, 0, 0.2359], ["Ge", "2b", 0.5, 0, 0.4476], ["Ge", "2b", 0.5, 0, 0.8779]], "relaxed_in": "r²SCAN", "before_relaxation": {"source": "a calculated one from the Materials Project", "space_group": "Amm2", "cell": {"a": 4.109, "b": 4.063, "c": 22.021}, "sites": [["Y", "2a", 0, 0, 0], ["Y", "2a", 0, 0, 0.3396], ["Pd", "2b", 0.5, 0, 0.5591], ["Ge", "2a", 0, 0, 0.6239], ["Ge", "2a", 0, 0, 0.7374], ["Ge", "2b", 0.5, 0, 0.1251], ["Ge", "2b", 0.5, 0, 0.239], ["Ge", "2b", 0.5, 0, 0.4488], ["Ge", "2b", 0.5, 0, 0.8783]]}}, "notes_on_the_results": {"notes": ["The crystal lies 85 meV per atom above another structure of this formula, one built by analogy with a form of Dy₂PdGe₆, in space group Cmce. That structure has a formation energy of −0.611 eV per atom and 19.8 Å³ per atom, and is listed with 36 atoms in its primitive cell. On its own mesh of k-points, that structure's gap is zero in r²SCAN.", "No lower state came from starting with parallel spins."]}, "run_times": {"relaxation_and_ground_state": ["The learned potential PET-MAD, first guess at the structure, which DFT may not use (9 atoms): 10 s on 4 vCPUs (Intel Xeon).", "r²SCAN single point, 5 runs (9 atoms): from 13 s (60 k-points, spin-polarised) to 34 s (560 k-points) on 4 vCPUs (Intel Xeon), summing to 2.1 min.", "r²SCAN relaxation (9 atoms, 243 k-points, 5 steps): 41 s on 4 vCPUs (Intel Xeon 6975P-C).", "r²SCAN single point with band energies (9 atoms, 240 k-points, bands at 254 k-points): 49 s on 4 vCPUs (Intel Xeon 6975P-C).", "Together these used 15 vCPU-minutes."]}}